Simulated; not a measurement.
{"formula": "Sr2Pd5Ge3", "space_group": "Ibam", "property": "plasma frequency and Fermi velocity", "method": {"name": "r²SCAN", "program": "The DFT code and BoltzTraP2 26.3.1", "known_error": "In our tests on 28 metals, its plasma frequencies missed the measured ones by 13% in the median and were mostly too high, most of all in the magnets Fe and FeSn, at 1.7 and 2.6 times the measured."}, "notes": ["BoltzTraP2 interpolated the bands from 1718 irreducible k-points. The sums over the Fermi surface are at 300 K, without spin–orbit coupling. The plasma frequency is Drude's, unscreened. All electrons are taken to have one mean free path λ, which isn't calculated. Correlations that make electrons heavier are left out."], "structure": {"cell": {"a": 9.78, "b": 12.586, "c": 6.485}, "sites": [["Sr", "8j", 0.2491, 0.3691, 0], ["Pd", "4a", 0, 0, 0.25], ["Pd", "8g", 0, 0.234, 0.25], ["Pd", "8j", 0.1256, 0.613, 0], ["Ge", "4b", 0.5, 0, 0.25], ["Ge", "8j", 0.1221, 0.1226, 0]], "relaxed_in": "r²SCAN", "starting_structure": "a calculated one from the Alexandria database"}, "values": {"plasma_frequency_eV": 3.05, "rms_fermi_velocity_1e5_m_per_s": 4.0, "resistivity_times_mean_free_path_1e-16_ohm_m2": 23.1, "lowest_plasma_frequency_eV": 2.42, "highest_plasma_frequency_eV": 3.95, "resistivity_times_mean_free_path_along_best_axis_1e-16_ohm_m2": 14.5, "resistivity_times_mean_free_path_along_worst_axis_1e-16_ohm_m2": 34.6}, "ground_state": {"method": "r²SCAN", "program": "dft", "energy_above_hull_meV_per_atom": 25, "magnetic_order": "none"}, "notes_on_the_results": {"notes": ["The plasma frequency is 3.95 eV along c, 2.56 along a and 2.42 along b, with a root mean square of 3.05. On their own k-mesh, these sums have 0.45 states per eV and atom at the Fermi level.", "The resistivity times λ is 14.5 × 10⁻¹⁶ Ω m² along c, 31.2 along a and 34.6 along b, with a harmonic mean of 23.1."]}, "run_times": {"this_property": ["r²SCAN single point with band energies, 12 runs (20 atoms, 144 k-points): from 15 s (bands at 38 k-points) to 1.9 min (bands at 349 k-points) on 16 vCPUs, summing to 11 min.", "BoltzTraP2, band interpolation and Boltzmann transport, 5 runs (20 atoms): from 2 s (8 bands, 38 irreducible k-points) to 18 s (9 bands, 1,718 irreducible k-points) on 4 vCPUs (AMD EPYC), summing to 33 s.", "Together these used 3.0 vCPU-hours."]}}